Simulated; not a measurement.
{"formula": "CmTiO4", "space_group": "P2/c", "property": "electric field gradients and quadrupole couplings", "method": {"name": "r²SCAN", "program": "dft", "known_error": "In our tests on 74 crystals, none a known magnet or with a U, 83 quadrupole couplings lay typically 10% from the measured ones, but small ones can be far off, and in four salts with nearly degenerate d orbitals Fe's Mössbauer splittings were mostly 1.6 to 3 times too large."}, "notes": ["The gradients are for atoms at rest. Vzz is the tensor's principal value of largest size. A coupling is the size of eQVzz/h, for the isotope's tabulated quadrupole moment Q (Stone, IAEA, INDC(NDS)-0833, 2021). A site's number counts its element's sites in the structure's order.", "Spin–orbit coupling is left out, which can move the gradients at and beside Cm. In our tests it moved some heavy elements' by next to nothing, and Bi's in Bi₂Se₃ by over half.", "The gradients are those of the magnetic state, whose order, uneven filling of the orbitals or slight distortion can give a site a gradient or an asymmetry that the structure's symmetry forbids. Where it makes a site's atoms differ, the largest is given. An NQR line leaves out the hyperfine field of that order, which would split it.", "The remaining notes are on the crystal's structure and ground state.", "Nearly all the compounds of Cm from which the hull is built are copies of like elements' compounds, so a missing competing phase is likelier than usual.", "A partly filled 5f shell has several states in r²SCAN, and a calculation can end in one that is up to 0.1 eV per atom above the lowest, with another gap and another ranking of the magnetic orders.", "The ground state's moments on curium are the spins alone, without the orbital moments that spin–orbit coupling brings. The real moments on curium, and their order, may be quite different, or they may vanish.", "Without a U, r²SCAN can turn an insulating oxide or halide with moments into a metal.", "r²SCAN can choose the wrong magnetic order in a metal."], "caution": "Some of these results are doubtful; see the notes after them.", "structure": {"cell": {"a": 5.062, "b": 5.459, "c": 5.286, "beta": 98.18}, "sites": [["Cm", "2e", 0, 0.2225, 0.25], ["Ti", "2f", 0.5, 0.6684, 0.25], ["O", "4g", 0.248, 0.0952, 0.6131], ["O", "4g", 0.2734, 0.4339, 1.0038]], "relaxed_in": "r²SCAN", "starting_structure": "a guess, made by putting other elements into another crystal's structure, with its cell estimated from like compounds, by learned potentials and a fit to DFT's volumes"}, "values": {"sites": {"Cm": {"Vzz_1e21_V_per_m2": null}, "Ti": {"Vzz_1e21_V_per_m2": -3.46, "asymmetry": 0.4, "Vzz_axis": "at 48° to its shortest bond (to O)", "isotope": "49Ti", "quadrupole_coupling_size_MHz": 20.7, "highest_NQR_line_MHz": 4.36}, "O1": {"Vzz_1e21_V_per_m2": 2.84, "asymmetry": 0.83, "isotope": "17O", "quadrupole_coupling_size_MHz": 1.76, "highest_NQR_line_MHz": 0.478}, "O2": {"Vzz_1e21_V_per_m2": 1.98, "asymmetry": 0.34, "isotope": "17O", "quadrupole_coupling_size_MHz": 1.23, "highest_NQR_line_MHz": 0.36}}}, "ground_state": {"method": "r²SCAN", "program": "dft", "energy_above_hull_meV_per_atom": 104, "magnetic_order": "ferromagnetic"}, "notes_on_the_results": {"notes": ["In 10²¹ V/m², Vzz comes out as −21.0 (asymmetry 0.52) at Cm. That isn't given as a value, since the f shell may be partly filled, and this calculation can't be relied on for which of its orbitals are filled.", "At O1 and O2, a coarser mesh of k-points may change the gradient by up to a quarter, or by 0.04 × 10²¹ V/m² where it is small.", "Where the asymmetry is near 1, Vzz's sign and axis say little.", "The remaining notes are on the crystal's structure and ground state.", "r²SCAN puts the filled 5f levels of curium too high and the empty ones too low, which can close a gap, and then makes its magnetic order unreliable."]}, "run_times": {"this_property": ["r²SCAN single point with electric field gradients, 2 runs (12 atoms, spin-polarised): 49 s (1,248 k-points) and 96 s (600 k-points) on 16 vCPUs."]}}